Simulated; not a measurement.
{"formula": "Ca3CoMnO6", "space_group": "C2/c", "property": "electronic permittivity and Born charges", "method": {"name": "HSE06 perturbation theory, with the ions held, on the structure from r²SCAN+U (U = 2.3 eV on Co and 1.7 eV on Mn), in its magnetic order", "program": "dft", "known_error": "In our tests of HSE06 on 15 magnetic insulators, beside four in which it gave no value or didn't finish, the electronic permittivity was typically 6% from the measured one, and no crystal's mean error was much over 10%, except in two compounds of Eu, whose values were 20 and 51% too high."}, "notes": ["The indices and the reflectance, at normal incidence, hold well below the gap and above the vibrations, and the polarisability is by Clausius and Mossotti's relation. A single permittivity is a mean over directions, and the single index and the reflectance follow from the mean electronic permittivity. The principal indices are listed lowest first, and the birefringence is their spread.", "Tensors have x along a and y in the plane of a and b, and a Born tensor is that of the atom at its site's listed position, with a row for each direction of the field. An element's sites are numbered in the structure's order.", "The remaining notes are on the crystal's structure and ground state.", "In our tests on oxides, the gap in r²SCAN with a U missed measured ones by 0.5 eV on average, and was about as often too wide as too narrow.", "r²SCAN+U can choose the wrong magnetic order, or give one to a crystal that really has none.", "With a U, an order of the d orbitals can distort a crystal far more than it really does."], "caution": "Some of these results are doubtful; see the notes after them.", "values": {"electronic_permittivity": 4.3, "refractive_index": 2.07, "principal_refractive_indices": [2.011, 2.05, 2.159], "birefringence": 0.147, "reflectance_below_the_gap": 0.122, "electronic_polarisability_Å3_per_formula_unit": 15.9, "electronic_permittivity_tensor": [[4.49, 0, 0.22], [0, 4.05, 0], [0.22, 0, 4.37]], "born_charges_e": [{"site": "Ca1", "mean": 2.62, "tensor": [[2.84, 0, -0.38], [0, 2.59, 0], [-0.44, 0, 2.43]]}, {"site": "Ca2", "mean": 2.58, "tensor": [[2.28, 0.07, -0.17], [0.19, 2.76, 0.27], [-0.14, 0.28, 2.69]]}, {"site": "Co", "mean": 2.1, "tensor": [[2.63, 0, 0.59], [0, 1.25, 0], [0.6, 0, 2.4]]}, {"site": "Mn", "mean": 3.81, "tensor": [[4.2, -0.16, 0.75], [0.06, 3.46, -0.06], [0.78, 0.16, 3.78]]}, {"site": "O1", "mean": -2.26, "tensor": [[-2.91, 0.64, 0.16], [0.54, -1.9, -0.23], [0.02, -0.26, -1.98]]}, {"site": "O2", "mean": -2.29, "tensor": [[-2.15, -0.58, -0.31], [-0.53, -2.76, -0.2], [-0.42, -0.34, -1.97]]}, {"site": "O3", "mean": -2.29, "tensor": [[-2.07, 0, -0.16], [-0.15, -1.75, 0.56], [0.08, 0.49, -3.05]]}]}, "structure": {"cell": {"a": 8.809, "b": 9.118, "c": 6.32, "beta": 92.64}, "sites": [["Ca", "4e", 0, 0.1107, 0.25], ["Ca", "8f", 0.1829, 0.43, 0.3877], ["Co", "4e", 0, 0.7454, 0.25], ["Mn", "4c", 0.25, 0.25, 0], ["O", "8f", 0.0644, 0.3508, 0.0434], ["O", "8f", 0.1309, 0.0845, 0.9156], ["O", "8f", 0.2333, 0.3142, 0.7137]], "relaxed_in": "r²SCAN+U (U = 2.3 eV on Co and 1.7 eV on Mn)", "starting_structure": "a measured one from the Crystallography Open Database"}, "ground_state": {"method": "r²SCAN+U", "program": "dft", "energy_above_hull_meV_per_atom": 0, "magnetic_order": "ferrimagnetic"}, "notes_on_the_results": {"notes": ["The field's k-mesh was a little too coarse. So HSE06's response is corrected by half of the change that PBEsol+U shows from that mesh to a converged one, since HSE06's electronic permittivity changed by about that share in our tests. Uncorrected, the mean electronic permittivity is 4.28.", "The structure's stability wasn't tested in HSE06. In r²SCAN+U a vibration at Γ is imaginary, at 75i cm⁻¹.", "The remaining notes are on the crystal's structure and ground state.", "The crystal's relaxation began in space group R-3c with 22 atoms in the primitive cell, and didn't keep that symmetry."]}, "run_times": {"this_property": ["HSE06 single point (22 atoms, 16 k-points, spin-polarised): 2.3 min on 16 vCPUs (AMD EPYC).", "HSE06 DFPT permittivity and Born charges with their ground state (22 atoms, 16 k-points, spin-polarised): 21 min on 32 vCPUs (AMD EPYC).", "PBEsol+U single point, 4 runs (22 atoms, spin-polarised): from 8 s (24 k-points, light settings) to 14 s (36 k-points) on 4 vCPUs (AMD EPYC), summing to 44 s.", "PBEsol+U single point (22 atoms, 150 k-points, spin-polarised): 14 s on 16 vCPUs (AMD EPYC).", "PBEsol+U search for the lowest filling of the orbitals, 2 runs (22 atoms, 12 k-points, spin-polarised, light settings): 7 to 66 s each on 4 vCPUs (AMD EPYC).", "PBEsol+U single point with band energies, 2 runs (22 atoms, 150 k-points, spin-polarised): 16 s (bands at 25 k-points) and 33 s (bands at 100 k-points) on 16 vCPUs (AMD EPYC).", "PBEsol+U DFPT permittivity and Born charges with their ground state, 2 runs (22 atoms, spin-polarised): 82 s (16 k-points) and 2.8 min (54 k-points, 96-point k-mesh for the field's response in a reduced basis) on 16 vCPUs (AMD EPYC).", "Together these used 14 vCPU-hours."]}}